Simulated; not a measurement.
{"series": "On α-AlF₃(01-12) at its sixfold site, one Al atom takes 2 of an anionic ligand in exchange for the surface's halide", "what_changes": "the ligand", "about": "These values are gathered from the members' own records, and the series may have further members that aren't given here. A pair of members is compared in the methods that have both. The methods disagree on it if two put it in opposite orders, each by more than any stated margin, and it's otherwise too close to tell if one is within that margin. Signs are counted likewise. A percentage is null where the mean size is within the margin. Agreement between methods doesn't show that they're right.", "quantities": [{"quantity": "the energy to take up the last ligand from its acid, in eV", "methods_and_checks": ["A model of a step in thermal atomic layer etching. Materials and reagents are varied systematically, so this pair needn't be a known or workable etch. Each value is the energy of its equation's right side less the left, so a large positive one is a very unfavourable step. What isn't in square brackets is a gas. Each gas is the one written molecule, though some would condense or form dimers, as those of Al and Ga do strongly. Plane-wave PAW DFT, with no zero-point terms. Learned potentials proposed the structures, r²SCAN+rVV10 converged them, and any other method is a single point on those. RPBE has no dispersion term, so can put a state that dispersion binds, as it does a large adsorbed molecule, far too high. This sort missed our check against the temperatures at which chlorosilanes and TiCl₄ begin to etch fluoride powders, which tests only an order. Over 17 cases, the energy of an atom's whole removal from one flat face in r²SCAN+rVV10 put 28 of 38 like pairs (74%) in the measured order, where the mark was 75% and chance gives 50%. Those cases rest on seven slabs, and no other ligand or sort of surface was tested. With two or more ligands on the atom, one search alone can miss a far lower form. "], "members": [{"member": "Br", "note": "[Al with 1 Br] + HBr → [Al with 2 Br] + HF. By a learned potential, the surface with 2 Br on its Al atom and 2 F fewer is metastable by about 0.7 eV.", "r²SCAN+rVV10": 0.9, "HSE06-D3(BJ)": 0.76, "rev-vdW-DF2": 0.9, "RPBE": 1.23, "ωB97M-V": 0.86}, {"member": "CF₃COO", "note": "[Al with 1 CF₃COO] + CF₃COOH → [Al with 2 CF₃COO] + HF. By a learned potential, the surface with 2 CF₃COO on its Al atom and 2 F fewer is metastable by about 1.1 eV.", "r²SCAN+rVV10": -0.09, "HSE06-D3(BJ)": 0.11, "rev-vdW-DF2": 0.1, "RPBE": 0.96, "ωB97M-V": -0.1}, {"member": "CH₃", "note": "[Al with 1 CH₃] + CH₄ → [Al with 2 CH₃] + HF. With 2 CH₃, a form with a ligand on a neighbouring atom may lie lower.", "r²SCAN+rVV10": 3.19, "HSE06-D3(BJ)": 2.95, "rev-vdW-DF2": 2.94, "RPBE": 2.85, "ωB97M-V": 3.1}, {"member": "CH₃COO", "note": "[Al with 1 CH₃COO] + CH₃COOH → [Al with 2 CH₃COO] + HF. By a learned potential, the surface with 2 CH₃COO on its Al atom and 2 F fewer is metastable by about 0.8 eV.", "HSE06-D3(BJ)": -0.34, "rev-vdW-DF2": -0.29, "RPBE": 0.45, "ωB97M-V": -0.46}, {"member": "Cl", "note": "[Al with 1 Cl] + HCl → [Al with 2 Cl] + HF. By a learned potential, the surface with 2 Cl on its Al atom and 2 F fewer is metastable by about 0.6 eV.", "r²SCAN+rVV10": 0.89, "HSE06-D3(BJ)": 0.81, "rev-vdW-DF2": 0.87, "RPBE": 1.16, "ωB97M-V": 0.85}, {"member": "C₂H₅", "note": "[Al with 1 C₂H₅] + C₂H₆ → [Al with 2 C₂H₅] + HF. By a learned potential, the surface with 2 C₂H₅ on its Al atom and 2 F fewer is metastable by about 1.7 eV.", "r²SCAN+rVV10": 3.62, "HSE06-D3(BJ)": 3.34, "rev-vdW-DF2": 3.37, "RPBE": 3.46, "ωB97M-V": 3.5}, {"member": "H", "note": "[Al with 1 H] + H₂ → [Al with 2 H] + HF. With 2 H, a form with a ligand on a neighbouring atom may lie lower.", "r²SCAN+rVV10": 2.36, "HSE06-D3(BJ)": 2.08, "rev-vdW-DF2": 2.13, "RPBE": 1.84, "ωB97M-V": 2.26}, {"member": "HCOO", "note": "[Al with 1 HCOO] + HCOOH → [Al with 2 HCOO] + HF. By a learned potential, the surface with 2 HCOO on its Al atom and 2 F fewer is metastable by about 0.8 eV.", "r²SCAN+rVV10": -0.21, "HSE06-D3(BJ)": -0.15, "rev-vdW-DF2": -0.1, "RPBE": 0.45, "ωB97M-V": -0.25}, {"member": "I", "note": "[Al with 1 I] + HI → [Al with 2 I] + HF. By a learned potential, the surface with 2 I on its Al atom and 2 F fewer is metastable by about 0.9 eV.", "r²SCAN+rVV10": 1.1, "HSE06-D3(BJ)": 0.86, "rev-vdW-DF2": 1.08, "RPBE": 1.47, "ωB97M-V": 1.04}, {"member": "Me₂amd", "note": "[Al with 1 Me₂amd] + H(Me₂amd) → [Al with 2 Me₂amd] + HF. Me₂amd is N,N'-dimethylacetamidinate. By a learned potential, the surface with 2 Me₂amd on its Al atom and 2 F fewer is metastable by about 2.3 eV.", "r²SCAN+rVV10": 1.51, "HSE06-D3(BJ)": 1.63, "rev-vdW-DF2": 1.57, "RPBE": 3.2, "ωB97M-V": 1.33}, {"member": "NH₂", "note": "[Al with 1 NH₂] + NH₃ → [Al with 2 NH₂] + HF. With 2 NH₂, 1 of the surface's own F has gone to a new site, and that state's energy includes this, on which the methods can differ much.", "r²SCAN+rVV10": 0.57, "HSE06-D3(BJ)": 0.47, "rev-vdW-DF2": 0.5, "RPBE": 0.68, "ωB97M-V": 0.52}, {"member": "NMe₂", "note": "[Al with 1 NMe₂] + HNMe₂ → [Al with 2 NMe₂] + HF. NMe₂ is dimethylamide. By a learned potential, the surface with 2 NMe₂ on its Al atom and 2 F fewer is metastable by about 1.3 eV.", "r²SCAN+rVV10": 1.39, "HSE06-D3(BJ)": 1.33, "rev-vdW-DF2": 1.33, "RPBE": 2.19, "ωB97M-V": 1.19}, {"member": "OH", "note": "[Al with 1 OH] + H₂O → [Al with 2 OH] + HF.", "r²SCAN+rVV10": 0.14, "HSE06-D3(BJ)": 0.1, "rev-vdW-DF2": 0.11, "RPBE": 0.22, "ωB97M-V": 0.11}, {"member": "OiPr", "note": "[Al with 1 OiPr] + iPrOH → [Al with 2 OiPr] + HF. OiPr is isopropoxide. By a learned potential, the surface with 2 OiPr on its Al atom and 2 F fewer is metastable by about 0.2 eV.", "r²SCAN+rVV10": 0.44, "HSE06-D3(BJ)": 0.45, "rev-vdW-DF2": 0.45, "RPBE": 1.13, "ωB97M-V": 0.44}, {"member": "SCH₃", "note": "[Al with 1 SCH₃] + CH₃SH → [Al with 2 SCH₃] + HF.", "r²SCAN+rVV10": 0.72, "HSE06-D3(BJ)": 0.51, "rev-vdW-DF2": 0.7, "RPBE": 1.19, "ωB97M-V": 0.69}, {"member": "acac", "note": "[Al with 1 acac] + Hacac → [Al with 2 acac] + HF. acac is acetylacetonate. By a learned potential, the surface with 2 acac on its Al atom and 2 F fewer is metastable by about 1.1 eV.", "r²SCAN+rVV10": -0.09, "HSE06-D3(BJ)": 0.11, "rev-vdW-DF2": 0.11, "RPBE": 1.65, "ωB97M-V": -0.26}, {"member": "acnac", "note": "[Al with 1 acnac] + Hacnac → [Al with 2 acnac] + HF. acnac is 4-iminopent-2-en-2-olate. By a learned potential, the surface with 2 acnac on its Al atom and 2 F fewer is metastable by about 0.7 eV.", "r²SCAN+rVV10": -0.05, "HSE06-D3(BJ)": 0.0, "rev-vdW-DF2": 0.03, "RPBE": 1.28, "ωB97M-V": -0.18}, {"member": "dmae", "note": "[Al with 1 dmae] + Hdmae → [Al with 2 dmae] + HF. With 2 dmae, 1 of the surface's own F has gone to a new site, and that state's energy includes this, on which the methods can differ much. dmae is 2-dimethylaminoethoxide.", "r²SCAN+rVV10": -0.6, "HSE06-D3(BJ)": -0.46, "rev-vdW-DF2": -0.47, "RPBE": 0.8, "ωB97M-V": -0.69}, {"member": "hfac", "note": "[Al with 1 hfac] + Hhfac → [Al with 2 hfac] + HF. hfac is hexafluoroacetylacetonate. By a learned potential, the surface with 2 hfac on its Al atom and 2 F fewer is metastable by about 1.2 eV.", "r²SCAN+rVV10": 0.09, "HSE06-D3(BJ)": 0.47, "rev-vdW-DF2": 0.37, "RPBE": 1.93, "ωB97M-V": 0.08}, {"member": "tfac", "note": "[Al with 1 tfac] + Htfac → [Al with 2 tfac] + HF. tfac is trifluoroacetylacetonate. By a learned potential, the surface with 2 tfac on its Al atom and 2 F fewer is metastable by about 1.2 eV.", "r²SCAN+rVV10": 0.01, "HSE06-D3(BJ)": 0.31, "rev-vdW-DF2": 0.28, "RPBE": 1.8, "ωB97M-V": -0.07}]}, {"quantity": "the energy for the atom to leave with its ligands, in eV", "methods_and_checks": ["A model of a step in thermal atomic layer etching. Materials and reagents are varied systematically, so this pair needn't be a known or workable etch. Each value is the energy of its equation's right side less the left, so a large positive one is a very unfavourable step. What isn't in square brackets is a gas. Each gas is the one written molecule, though some would condense or form dimers, as those of Al and Ga do strongly. Plane-wave PAW DFT, with no zero-point terms. Learned potentials proposed the structures, r²SCAN+rVV10 converged them, and any other method is a single point on those. RPBE has no dispersion term, so can put a state that dispersion binds, as it does a large adsorbed molecule, far too high. This sort missed our check against the temperatures at which chlorosilanes and TiCl₄ begin to etch fluoride powders, which tests only an order. Over 17 cases, the energy of an atom's whole removal from one flat face in r²SCAN+rVV10 put 28 of 38 like pairs (74%) in the measured order, where the mark was 75% and chance gives 50%. Those cases rest on seven slabs, and no other ligand or sort of surface was tested. With two or more ligands on the atom, one search alone can miss a far lower form. "], "members": [{"member": "Br", "note": "[Al with 2 Br] → [vacancy] + AlFBr₂. By a learned potential, the surface with 2 Br on its Al atom and 2 F fewer is metastable by about 0.7 eV. In r²SCAN+rVV10 the vacancy can heal by 0.8 eV.", "r²SCAN+rVV10": 4.92, "HSE06-D3(BJ)": 4.57, "rev-vdW-DF2": 4.02, "RPBE": 2.0, "ωB97M-V": 4.77}, {"member": "CF₃COO", "note": "[Al with 2 CF₃COO] → [vacancy] + AlF(CF₃COO)₂. By a learned potential, the surface with 2 CF₃COO on its Al atom and 2 F fewer is metastable by about 1.1 eV. In r²SCAN+rVV10 the vacancy can heal by 0.8 eV.", "r²SCAN+rVV10": 6.83, "HSE06-D3(BJ)": 6.11, "rev-vdW-DF2": 5.68, "RPBE": 2.95, "ωB97M-V": 6.64}, {"member": "CH₃", "note": "[Al with 2 CH₃] → [vacancy] + AlF(CH₃)₂. With 2 CH₃, a form with a ligand on a neighbouring atom may lie lower. In r²SCAN+rVV10 the vacancy can heal by 0.8 eV.", "r²SCAN+rVV10": 4.2, "HSE06-D3(BJ)": 3.89, "rev-vdW-DF2": 3.49, "RPBE": 1.95, "ωB97M-V": 4.03}, {"member": "CH₃COO", "note": "[Al with 2 CH₃COO] → [vacancy] + AlF(CH₃COO)₂. By a learned potential, the surface with 2 CH₃COO on its Al atom and 2 F fewer is metastable by about 0.8 eV. In r²SCAN+rVV10 the vacancy can heal by 0.8 eV.", "r²SCAN+rVV10": 7.0, "HSE06-D3(BJ)": 6.41, "rev-vdW-DF2": 5.93, "RPBE": 3.36, "ωB97M-V": 6.84}, {"member": "Cl", "note": "[Al with 2 Cl] → [vacancy] + AlFCl₂. By a learned potential, the surface with 2 Cl on its Al atom and 2 F fewer is metastable by about 0.6 eV. In r²SCAN+rVV10 the vacancy can heal by 0.8 eV.", "r²SCAN+rVV10": 4.96, "HSE06-D3(BJ)": 4.55, "rev-vdW-DF2": 4.07, "RPBE": 2.14, "ωB97M-V": 4.79}, {"member": "C₂H₅", "note": "[Al with 2 C₂H₅] → [vacancy] + AlF(C₂H₅)₂. By a learned potential, the surface with 2 C₂H₅ on its Al atom and 2 F fewer is metastable by about 1.7 eV. In r²SCAN+rVV10 the vacancy can heal by 0.8 eV.", "r²SCAN+rVV10": 4.08, "HSE06-D3(BJ)": 3.74, "rev-vdW-DF2": 3.28, "RPBE": 1.32, "ωB97M-V": 3.92}, {"member": "H", "note": "[Al with 2 H] → [vacancy] + AlH₂F. With 2 H, a form with a ligand on a neighbouring atom may lie lower. In r²SCAN+rVV10 the vacancy can heal by 0.8 eV.", "r²SCAN+rVV10": 4.89, "HSE06-D3(BJ)": 4.57, "rev-vdW-DF2": 4.15, "RPBE": 2.9, "ωB97M-V": 4.67}, {"member": "HCOO", "note": "[Al with 2 HCOO] → [vacancy] + AlF(HCOO)₂. By a learned potential, the surface with 2 HCOO on its Al atom and 2 F fewer is metastable by about 0.8 eV. In r²SCAN+rVV10 the vacancy can heal by 0.8 eV.", "r²SCAN+rVV10": 6.86, "HSE06-D3(BJ)": 6.29, "rev-vdW-DF2": 5.8, "RPBE": 3.47, "ωB97M-V": 6.69}, {"member": "I", "note": "[Al with 2 I] → [vacancy] + AlFI₂. By a learned potential, the surface with 2 I on its Al atom and 2 F fewer is metastable by about 0.9 eV. In r²SCAN+rVV10 the vacancy can heal by 0.8 eV.", "r²SCAN+rVV10": 4.79, "HSE06-D3(BJ)": 4.53, "rev-vdW-DF2": 3.9, "RPBE": 1.75, "ωB97M-V": 4.68}, {"member": "Me₂amd", "note": "[Al with 2 Me₂amd] → [vacancy] + AlF(Me₂amd)₂. By a learned potential, the surface with 2 Me₂amd on its Al atom and 2 F fewer is metastable by about 2.3 eV. In r²SCAN+rVV10 the vacancy can heal by 0.8 eV.", "r²SCAN+rVV10": 5.4, "HSE06-D3(BJ)": 4.66, "rev-vdW-DF2": 4.31, "ωB97M-V": 5.41}, {"member": "NH₂", "note": "[Al with 2 NH₂] → [vacancy] + AlF(NH₂)₂. With 2 NH₂, 1 of the surface's own F has gone to a new site, and that state's energy includes this, on which the methods can differ much. In r²SCAN+rVV10 the vacancy can heal by 0.8 eV.", "r²SCAN+rVV10": 6.58, "HSE06-D3(BJ)": 6.21, "rev-vdW-DF2": 5.72, "RPBE": 3.91, "ωB97M-V": 6.37}, {"member": "NMe₂", "note": "[Al with 2 NMe₂] → [vacancy] + AlF(NMe₂)₂. By a learned potential, the surface with 2 NMe₂ on its Al atom and 2 F fewer is metastable by about 1.3 eV. In r²SCAN+rVV10 the vacancy can heal by 0.8 eV.", "r²SCAN+rVV10": 5.27, "HSE06-D3(BJ)": 4.72, "rev-vdW-DF2": 4.29, "RPBE": 1.5, "ωB97M-V": 5.16}, {"member": "OH", "note": "[Al with 2 OH] → [vacancy] + AlF(OH)₂. In r²SCAN+rVV10 the vacancy can heal by 0.8 eV.", "r²SCAN+rVV10": 6.47, "HSE06-D3(BJ)": 6.03, "rev-vdW-DF2": 5.57, "RPBE": 3.87, "ωB97M-V": 6.27}, {"member": "OiPr", "note": "[Al with 2 OiPr] → [vacancy] + AlF(OiPr)₂. By a learned potential, the surface with 2 OiPr on its Al atom and 2 F fewer is metastable by about 0.2 eV. In r²SCAN+rVV10 the vacancy can heal by 0.8 eV.", "r²SCAN+rVV10": 6.37, "HSE06-D3(BJ)": 5.79, "rev-vdW-DF2": 5.32, "RPBE": 2.54, "ωB97M-V": 6.15}, {"member": "SCH₃", "note": "[Al with 2 SCH₃] → [vacancy] + AlF(SCH₃)₂. In r²SCAN+rVV10 the vacancy can heal by 0.8 eV.", "r²SCAN+rVV10": 5.74, "HSE06-D3(BJ)": 5.43, "rev-vdW-DF2": 4.83, "RPBE": 2.47, "ωB97M-V": 5.58}, {"member": "acac", "note": "[Al with 2 acac] → [vacancy] + AlF(acac)₂. By a learned potential, the surface with 2 acac on its Al atom and 2 F fewer is metastable by about 1.1 eV. In r²SCAN+rVV10 the vacancy can heal by 0.8 eV.", "r²SCAN+rVV10": 5.99, "HSE06-D3(BJ)": 5.32, "rev-vdW-DF2": 4.89, "RPBE": 1.39, "ωB97M-V": 5.93}, {"member": "acnac", "note": "[Al with 2 acnac] → [vacancy] + AlF(acnac)₂. By a learned potential, the surface with 2 acnac on its Al atom and 2 F fewer is metastable by about 0.7 eV. In r²SCAN+rVV10 the vacancy can heal by 0.8 eV.", "r²SCAN+rVV10": 5.94, "HSE06-D3(BJ)": 5.36, "rev-vdW-DF2": 4.91, "RPBE": 1.48, "ωB97M-V": 5.91}, {"member": "dmae", "note": "[Al with 2 dmae] → [vacancy] + AlF(dmae)₂. With 2 dmae, 1 of the surface's own F has gone to a new site, and that state's energy includes this, on which the methods can differ much. In r²SCAN+rVV10 the vacancy can heal by 0.8 eV.", "r²SCAN+rVV10": 6.24, "HSE06-D3(BJ)": 5.63, "rev-vdW-DF2": 5.19, "RPBE": 1.83, "ωB97M-V": 6.17}, {"member": "hfac", "note": "[Al with 2 hfac] → [vacancy] + AlF(hfac)₂. By a learned potential, the surface with 2 hfac on its Al atom and 2 F fewer is metastable by about 1.2 eV. In r²SCAN+rVV10 the vacancy can heal by 0.8 eV.", "r²SCAN+rVV10": 5.84, "HSE06-D3(BJ)": 4.74, "rev-vdW-DF2": 4.48, "RPBE": 0.55, "ωB97M-V": 5.56}, {"member": "tfac", "note": "[Al with 2 tfac] → [vacancy] + AlF(tfac)₂. By a learned potential, the surface with 2 tfac on its Al atom and 2 F fewer is metastable by about 1.2 eV. In r²SCAN+rVV10 the vacancy can heal by 0.8 eV.", "r²SCAN+rVV10": 6.15, "HSE06-D3(BJ)": 5.14, "rev-vdW-DF2": 4.82, "RPBE": 0.94, "ωB97M-V": 5.93}]}, {"quantity": "the energy of the whole removal from this site, in eV", "methods_and_checks": ["A model of a step in thermal atomic layer etching. Materials and reagents are varied systematically, so this pair needn't be a known or workable etch. Each value is the energy of its equation's right side less the left, so a large positive one is a very unfavourable step. What isn't in square brackets is a gas. Each gas is the one written molecule, though some would condense or form dimers, as those of Al and Ga do strongly. Plane-wave PAW DFT, with no zero-point terms. Learned potentials proposed the structures, r²SCAN+rVV10 converged them, and any other method is a single point on those. RPBE has no dispersion term, so can put a state that dispersion binds, as it does a large adsorbed molecule, far too high. This sort missed our check against the temperatures at which chlorosilanes and TiCl₄ begin to etch fluoride powders, which tests only an order. Over 17 cases, the energy of an atom's whole removal from one flat face in r²SCAN+rVV10 put 28 of 38 like pairs (74%) in the measured order, where the mark was 75% and chance gives 50%. Those cases rest on seven slabs, and no other ligand or sort of surface was tested. With two or more ligands on the atom, one search alone can miss a far lower form. "], "members": [{"member": "Br", "note": "[surface] + 2 HBr → [vacancy] + AlFBr₂ + 2 HF. In r²SCAN+rVV10 the vacancy can heal by 0.8 eV.", "r²SCAN+rVV10": 6.2, "HSE06-D3(BJ)": 5.57, "rev-vdW-DF2": 5.3, "RPBE": 3.71, "ωB97M-V": 5.96}, {"member": "CF₃COO", "note": "[surface] + 2 CF₃COOH → [vacancy] + AlF(CF₃COO)₂ + 2 HF. In r²SCAN+rVV10 the vacancy can heal by 0.8 eV.", "r²SCAN+rVV10": 5.67, "HSE06-D3(BJ)": 5.23, "rev-vdW-DF2": 4.86, "RPBE": 3.54, "ωB97M-V": 5.47}, {"member": "CH₃", "note": "[surface] + 2 CH₄ → [vacancy] + AlF(CH₃)₂ + 2 HF. In r²SCAN+rVV10 the vacancy can heal by 0.8 eV.", "r²SCAN+rVV10": 9.56, "HSE06-D3(BJ)": 8.84, "rev-vdW-DF2": 8.44, "RPBE": 6.87, "ωB97M-V": 9.19}, {"member": "CH₃COO", "note": "[surface] + 2 CH₃COOH → [vacancy] + AlF(CH₃COO)₂ + 2 HF. In r²SCAN+rVV10 the vacancy can heal by 0.8 eV.", "r²SCAN+rVV10": 5.31, "HSE06-D3(BJ)": 4.86, "rev-vdW-DF2": 4.52, "RPBE": 3.24, "ωB97M-V": 5.1}, {"member": "Cl", "note": "[surface] + 2 HCl → [vacancy] + AlFCl₂ + 2 HF. In r²SCAN+rVV10 the vacancy can heal by 0.8 eV.", "r²SCAN+rVV10": 6.2, "HSE06-D3(BJ)": 5.61, "rev-vdW-DF2": 5.29, "RPBE": 3.72, "ωB97M-V": 5.95}, {"member": "C₂H₅", "note": "[surface] + 2 C₂H₆ → [vacancy] + AlF(C₂H₅)₂ + 2 HF. In r²SCAN+rVV10 the vacancy can heal by 0.8 eV.", "r²SCAN+rVV10": 9.77, "HSE06-D3(BJ)": 9.05, "rev-vdW-DF2": 8.63, "RPBE": 7.11, "ωB97M-V": 9.4}, {"member": "H", "note": "[surface] + 2 H₂ → [vacancy] + AlH₂F + 2 HF. In r²SCAN+rVV10 the vacancy can heal by 0.8 eV.", "r²SCAN+rVV10": 9.23, "HSE06-D3(BJ)": 8.41, "rev-vdW-DF2": 8.1, "RPBE": 6.41, "ωB97M-V": 8.78}, {"member": "HCOO", "note": "[surface] + 2 HCOOH → [vacancy] + AlF(HCOO)₂ + 2 HF. In r²SCAN+rVV10 the vacancy can heal by 0.8 eV.", "r²SCAN+rVV10": 5.52, "HSE06-D3(BJ)": 5.08, "rev-vdW-DF2": 4.73, "RPBE": 3.43, "ωB97M-V": 5.31}, {"member": "I", "note": "[surface] + 2 HI → [vacancy] + AlFI₂ + 2 HF. In r²SCAN+rVV10 the vacancy can heal by 0.8 eV.", "r²SCAN+rVV10": 6.4, "HSE06-D3(BJ)": 5.71, "rev-vdW-DF2": 5.5, "RPBE": 3.87, "ωB97M-V": 6.17}, {"member": "Me₂amd", "note": "[surface] + 2 H(Me₂amd) → [vacancy] + AlF(Me₂amd)₂ + 2 HF. In r²SCAN+rVV10 the vacancy can heal by 0.8 eV.", "r²SCAN+rVV10": 5.96, "HSE06-D3(BJ)": 5.37, "rev-vdW-DF2": 5.06, "RPBE": 3.85, "ωB97M-V": 5.74}, {"member": "NH₂", "note": "[surface] + 2 NH₃ → [vacancy] + AlF(NH₂)₂ + 2 HF. In r²SCAN+rVV10 the vacancy can heal by 0.8 eV.", "r²SCAN+rVV10": 7.65, "HSE06-D3(BJ)": 7.06, "rev-vdW-DF2": 6.64, "RPBE": 5.18, "ωB97M-V": 7.33}, {"member": "NMe₂", "note": "[surface] + 2 HNMe₂ → [vacancy] + AlF(NMe₂)₂ + 2 HF. In r²SCAN+rVV10 the vacancy can heal by 0.8 eV.", "r²SCAN+rVV10": 7.77, "HSE06-D3(BJ)": 7.18, "rev-vdW-DF2": 6.72, "RPBE": 5.42, "ωB97M-V": 7.48}, {"member": "OH", "note": "[surface] + 2 H₂O → [vacancy] + AlF(OH)₂ + 2 HF. In r²SCAN+rVV10 the vacancy can heal by 0.8 eV.", "r²SCAN+rVV10": 6.7, "HSE06-D3(BJ)": 6.19, "rev-vdW-DF2": 5.72, "RPBE": 4.27, "ωB97M-V": 6.43}, {"member": "OiPr", "note": "[surface] + 2 iPrOH → [vacancy] + AlF(OiPr)₂ + 2 HF. In r²SCAN+rVV10 the vacancy can heal by 0.8 eV.", "r²SCAN+rVV10": 6.72, "HSE06-D3(BJ)": 6.19, "rev-vdW-DF2": 5.74, "RPBE": 4.45, "ωB97M-V": 6.43}, {"member": "SCH₃", "note": "[surface] + 2 CH₃SH → [vacancy] + AlF(SCH₃)₂ + 2 HF. In r²SCAN+rVV10 the vacancy can heal by 0.8 eV.", "r²SCAN+rVV10": 7.25, "HSE06-D3(BJ)": 6.6, "rev-vdW-DF2": 6.27, "RPBE": 4.76, "ωB97M-V": 7.04}, {"member": "acac", "note": "[surface] + 2 Hacac → [vacancy] + AlF(acac)₂ + 2 HF. In r²SCAN+rVV10 the vacancy can heal by 0.8 eV.", "r²SCAN+rVV10": 4.65, "HSE06-D3(BJ)": 4.2, "rev-vdW-DF2": 3.95, "RPBE": 2.8, "ωB97M-V": 4.34}, {"member": "acnac", "note": "[surface] + 2 Hacnac → [vacancy] + AlF(acnac)₂ + 2 HF. In r²SCAN+rVV10 the vacancy can heal by 0.8 eV.", "r²SCAN+rVV10": 4.86, "HSE06-D3(BJ)": 4.39, "rev-vdW-DF2": 4.12, "RPBE": 3.02, "ωB97M-V": 4.63}, {"member": "dmae", "note": "[surface] + 2 Hdmae → [vacancy] + AlF(dmae)₂ + 2 HF. In r²SCAN+rVV10 the vacancy can heal by 0.8 eV.", "r²SCAN+rVV10": 4.68, "HSE06-D3(BJ)": 4.31, "rev-vdW-DF2": 3.94, "RPBE": 3.16, "ωB97M-V": 4.43}, {"member": "hfac", "note": "[surface] + 2 Hhfac → [vacancy] + AlF(hfac)₂ + 2 HF. In r²SCAN+rVV10 the vacancy can heal by 0.8 eV.", "r²SCAN+rVV10": 4.69, "HSE06-D3(BJ)": 4.26, "rev-vdW-DF2": 3.98, "RPBE": 2.86, "ωB97M-V": 4.44}, {"member": "tfac", "note": "[surface] + 2 Htfac → [vacancy] + AlF(tfac)₂ + 2 HF. In r²SCAN+rVV10 the vacancy can heal by 0.8 eV.", "r²SCAN+rVV10": 4.69, "HSE06-D3(BJ)": 4.24, "rev-vdW-DF2": 4.0, "RPBE": 2.87, "ωB97M-V": 4.37}], "agreement": {"margin": 0.03, "all methods but RPBE": {"on_each_member's_sign": {"agree": 20, "disagree": 0}, "on_each_pair's_order": {"agree": 182, "disagree": 2, "too_close_to_tell": 6}}, "all methods": {"on_each_member's_sign": {"agree": 20, "disagree": 0}, "on_each_pair's_order": {"agree": 178, "disagree": 5, "too_close_to_tell": 7}}, "HSE06-D3(BJ) against r²SCAN+rVV10": {"on_each_member's_sign": {"agree": 20, "disagree": 0}, "on_each_pair's_order": {"agree": 184, "disagree": 0, "too_close_to_tell": 6}, "mean_difference": -0.556, "mean_absolute_difference_as_percent_of_the_mean_size": 8.6, "mean_absolute_difference_in_changes_between_members_as_percent_of_their_mean_size": 7.6}, "rev-vdW-DF2 against r²SCAN+rVV10": {"on_each_member's_sign": {"agree": 20, "disagree": 0}, "on_each_pair's_order": {"agree": 183, "disagree": 0, "too_close_to_tell": 7}, "mean_difference": -0.899, "mean_absolute_difference_as_percent_of_the_mean_size": 13.9, "mean_absolute_difference_in_changes_between_members_as_percent_of_their_mean_size": 9.4}, "ωB97M-V against r²SCAN+rVV10": {"on_each_member's_sign": {"agree": 20, "disagree": 0}, "on_each_pair's_order": {"agree": 183, "disagree": 0, "too_close_to_tell": 7}, "mean_difference": -0.275, "mean_absolute_difference_as_percent_of_the_mean_size": 4.2, "mean_absolute_difference_in_changes_between_members_as_percent_of_their_mean_size": 3.9}, "RPBE against r²SCAN+rVV10": {"on_each_member's_sign": {"agree": 20, "disagree": 0}, "on_each_pair's_order": {"agree": 180, "disagree": 3, "too_close_to_tell": 7}, "mean_difference": -2.25, "mean_absolute_difference_as_percent_of_the_mean_size": 34.7, "mean_absolute_difference_in_changes_between_members_as_percent_of_their_mean_size": 22.0}}}, {"quantity": "the energy of the whole removal from the bulk crystal, in eV", "methods_and_checks": ["A model of a step in thermal atomic layer etching. Materials and reagents are varied systematically, so this pair needn't be a known or workable etch. Each value is the energy of its equation's right side less the left, so a large positive one is a very unfavourable step. What isn't in square brackets is a gas. Each gas is the one written molecule, though some would condense or form dimers, as those of Al and Ga do strongly. Plane-wave PAW DFT, with no zero-point terms. Learned potentials proposed the structures, r²SCAN+rVV10 converged them, and any other method is a single point on those. RPBE has no dispersion term, so can put a state that dispersion binds, as it does a large adsorbed molecule, far too high. This sort missed our check against the temperatures at which chlorosilanes and TiCl₄ begin to etch fluoride powders, which tests only an order. Over 17 cases, the energy of an atom's whole removal from one flat face in r²SCAN+rVV10 put 28 of 38 like pairs (74%) in the measured order, where the mark was 75% and chance gives 50%. Those cases rest on seven slabs, and no other ligand or sort of surface was tested. With two or more ligands on the atom, one search alone can miss a far lower form. "], "members": [{"member": "Br", "note": "[Al's share of the crystal] + 2 HBr → AlFBr₂ + 2 HF.", "r²SCAN+rVV10": 3.87, "HSE06-D3(BJ)": 3.41, "rev-vdW-DF2": 3.32, "RPBE": 2.2, "ωB97M-V": 3.69}, {"member": "CF₃COO", "note": "[Al's share of the crystal] + 2 CF₃COOH → AlF(CF₃COO)₂ + 2 HF.", "r²SCAN+rVV10": 3.34, "HSE06-D3(BJ)": 3.06, "rev-vdW-DF2": 2.88, "RPBE": 2.04, "ωB97M-V": 3.2}, {"member": "CH₃", "note": "[Al's share of the crystal] + 2 CH₄ → AlF(CH₃)₂ + 2 HF.", "r²SCAN+rVV10": 7.23, "HSE06-D3(BJ)": 6.67, "rev-vdW-DF2": 6.46, "RPBE": 5.36, "ωB97M-V": 6.92}, {"member": "CH₃COO", "note": "[Al's share of the crystal] + 2 CH₃COOH → AlF(CH₃COO)₂ + 2 HF.", "r²SCAN+rVV10": 2.98, "HSE06-D3(BJ)": 2.7, "rev-vdW-DF2": 2.54, "RPBE": 1.73, "ωB97M-V": 2.83}, {"member": "Cl", "note": "[Al's share of the crystal] + 2 HCl → AlFCl₂ + 2 HF.", "r²SCAN+rVV10": 3.87, "HSE06-D3(BJ)": 3.45, "rev-vdW-DF2": 3.31, "RPBE": 2.21, "ωB97M-V": 3.68}, {"member": "C₂H₅", "note": "[Al's share of the crystal] + 2 C₂H₆ → AlF(C₂H₅)₂ + 2 HF.", "r²SCAN+rVV10": 7.44, "HSE06-D3(BJ)": 6.88, "rev-vdW-DF2": 6.64, "RPBE": 5.61, "ωB97M-V": 7.13}, {"member": "H", "note": "[Al's share of the crystal] + 2 H₂ → AlH₂F + 2 HF.", "r²SCAN+rVV10": 6.9, "HSE06-D3(BJ)": 6.25, "rev-vdW-DF2": 6.12, "RPBE": 4.9, "ωB97M-V": 6.51}, {"member": "HCOO", "note": "[Al's share of the crystal] + 2 HCOOH → AlF(HCOO)₂ + 2 HF.", "r²SCAN+rVV10": 3.2, "HSE06-D3(BJ)": 2.92, "rev-vdW-DF2": 2.75, "RPBE": 1.92, "ωB97M-V": 3.04}, {"member": "I", "note": "[Al's share of the crystal] + 2 HI → AlFI₂ + 2 HF.", "r²SCAN+rVV10": 4.07, "HSE06-D3(BJ)": 3.54, "rev-vdW-DF2": 3.52, "RPBE": 2.37, "ωB97M-V": 3.91}, {"member": "Me₂amd", "note": "[Al's share of the crystal] + 2 H(Me₂amd) → AlF(Me₂amd)₂ + 2 HF.", "r²SCAN+rVV10": 3.63, "HSE06-D3(BJ)": 3.2, "rev-vdW-DF2": 3.08, "RPBE": 2.34, "ωB97M-V": 3.47}, {"member": "NH₂", "note": "[Al's share of the crystal] + 2 NH₃ → AlF(NH₂)₂ + 2 HF.", "r²SCAN+rVV10": 5.32, "HSE06-D3(BJ)": 4.9, "rev-vdW-DF2": 4.66, "RPBE": 3.68, "ωB97M-V": 5.07}, {"member": "NMe₂", "note": "[Al's share of the crystal] + 2 HNMe₂ → AlF(NMe₂)₂ + 2 HF.", "r²SCAN+rVV10": 5.44, "HSE06-D3(BJ)": 5.02, "rev-vdW-DF2": 4.74, "RPBE": 3.92, "ωB97M-V": 5.21}, {"member": "OH", "note": "[Al's share of the crystal] + 2 H₂O → AlF(OH)₂ + 2 HF.", "r²SCAN+rVV10": 4.37, "HSE06-D3(BJ)": 4.03, "rev-vdW-DF2": 3.74, "RPBE": 2.76, "ωB97M-V": 4.16}, {"member": "OiPr", "note": "[Al's share of the crystal] + 2 iPrOH → AlF(OiPr)₂ + 2 HF.", "r²SCAN+rVV10": 4.39, "HSE06-D3(BJ)": 4.03, "rev-vdW-DF2": 3.75, "RPBE": 2.94, "ωB97M-V": 4.17}, {"member": "SCH₃", "note": "[Al's share of the crystal] + 2 CH₃SH → AlF(SCH₃)₂ + 2 HF.", "r²SCAN+rVV10": 4.92, "HSE06-D3(BJ)": 4.43, "rev-vdW-DF2": 4.29, "RPBE": 3.25, "ωB97M-V": 4.77}, {"member": "acac", "note": "[Al's share of the crystal] + 2 Hacac → AlF(acac)₂ + 2 HF.", "r²SCAN+rVV10": 2.32, "HSE06-D3(BJ)": 2.04, "rev-vdW-DF2": 1.96, "RPBE": 1.3, "ωB97M-V": 2.07}, {"member": "acnac", "note": "[Al's share of the crystal] + 2 Hacnac → AlF(acnac)₂ + 2 HF.", "r²SCAN+rVV10": 2.53, "HSE06-D3(BJ)": 2.23, "rev-vdW-DF2": 2.14, "RPBE": 1.51, "ωB97M-V": 2.36}, {"member": "dmae", "note": "[Al's share of the crystal] + 2 Hdmae → AlF(dmae)₂ + 2 HF.", "r²SCAN+rVV10": 2.35, "HSE06-D3(BJ)": 2.14, "rev-vdW-DF2": 1.96, "RPBE": 1.66, "ωB97M-V": 2.16}, {"member": "hfac", "note": "[Al's share of the crystal] + 2 Hhfac → AlF(hfac)₂ + 2 HF.", "r²SCAN+rVV10": 2.36, "HSE06-D3(BJ)": 2.1, "rev-vdW-DF2": 2.0, "RPBE": 1.35, "ωB97M-V": 2.17}, {"member": "tfac", "note": "[Al's share of the crystal] + 2 Htfac → AlF(tfac)₂ + 2 HF.", "r²SCAN+rVV10": 2.37, "HSE06-D3(BJ)": 2.07, "rev-vdW-DF2": 2.01, "RPBE": 1.36, "ωB97M-V": 2.1}], "agreement": {"margin": 0.03, "all methods but RPBE": {"on_each_member's_sign": {"agree": 20, "disagree": 0}, "on_each_pair's_order": {"agree": 183, "disagree": 2, "too_close_to_tell": 5}}, "all methods": {"on_each_member's_sign": {"agree": 20, "disagree": 0}, "on_each_pair's_order": {"agree": 179, "disagree": 5, "too_close_to_tell": 6}}, "HSE06-D3(BJ) against r²SCAN+rVV10": {"on_each_member's_sign": {"agree": 20, "disagree": 0}, "on_each_pair's_order": {"agree": 183, "disagree": 0, "too_close_to_tell": 7}, "mean_difference": -0.392, "mean_absolute_difference_as_percent_of_the_mean_size": 9.4, "mean_absolute_difference_in_changes_between_members_as_percent_of_their_mean_size": 7.6}, "rev-vdW-DF2 against r²SCAN+rVV10": {"on_each_member's_sign": {"agree": 20, "disagree": 0}, "on_each_pair's_order": {"agree": 184, "disagree": 0, "too_close_to_tell": 6}, "mean_difference": -0.552, "mean_absolute_difference_as_percent_of_the_mean_size": 13.3, "mean_absolute_difference_in_changes_between_members_as_percent_of_their_mean_size": 9.3}, "ωB97M-V against r²SCAN+rVV10": {"on_each_member's_sign": {"agree": 20, "disagree": 0}, "on_each_pair's_order": {"agree": 183, "disagree": 0, "too_close_to_tell": 7}, "mean_difference": -0.214, "mean_absolute_difference_as_percent_of_the_mean_size": 5.2, "mean_absolute_difference_in_changes_between_members_as_percent_of_their_mean_size": 3.9}, "RPBE against r²SCAN+rVV10": {"on_each_member's_sign": {"agree": 20, "disagree": 0}, "on_each_pair's_order": {"agree": 180, "disagree": 3, "too_close_to_tell": 7}, "mean_difference": -1.42, "mean_absolute_difference_as_percent_of_the_mean_size": 34.4, "mean_absolute_difference_in_changes_between_members_as_percent_of_their_mean_size": 21.9}}}]}